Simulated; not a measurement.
{"formula": "FeCoPd6", "space_group": "P4/mmm", "property": "magnetic ground state among collinear orders", "method": {"name": "r²SCAN", "program": "dft", "known_error": "On metals of V to Ni other than oxides and halides in our tests, it told rightly whether a magnet has a net moment or is an antiferromagnet in 82 of 96, made strong magnets' net moments 14% too large on average, and gave moments to 13 of 22 that have no magnetic order. Its competing phases and elements may have used any of our builds. Put on one zero, their energies agreed within 0.13 meV per atom in nine of ten, but about one magnetic run in fifty ended in another state."}, "notes": ["The moments are spins alone, and a site's is that within a sphere whose radius is about 0.4 of its atom's shortest bond.", "A label such as Pd1 counts that element's sites, in the structure's order.", "Moments that are too large can reverse the polarisation's sign, as they do in iron.", "r²SCAN puts the magnetic metals Cr, Fe and Co too low in energy beside many of their compounds, so one that has been made can seem unstable, most of all where that element is among its competing phases.", "In our tests r²SCAN made most magnetic metals' net moments too large, a few by over half. A weak moment can be several times too large, and even a large one may not be real."], "caution": "Some of these results are doubtful; see the notes after them.", "structure": {"cell": {"a": 3.839, "c": 7.778}, "sites": [["Fe", "1a", 0, 0, 0], ["Co", "1b", 0, 0, 0.5], ["Pd", "1c", 0.5, 0.5, 0], ["Pd", "1d", 0.5, 0.5, 0.5], ["Pd", "4i", 0, 0.5, 0.2487]], "relaxed_in": "r²SCAN", "starting_structure": "a calculated one from the Alexandria database"}, "values": {"magnetic_order": "ferromagnetic", "kind_of_order_is_decided_in_this_method": true, "net_moment_μB_per_formula_unit": 7.72, "magnetisation_T": 0.78, "site_moments_μB": {"Fe": 3.57, "Co": 2.37, "Pd1": 0.37, "Pd2": 0.35, "Pd3": 0.35}, "spin_polarisation_at_fermi_level_percent": -59, "list_of_orders": [{"order": "parallel spins", "energy_meV_per_magnetic_atom": 0}, {"order": "spins opposed in half of the Fe–Fe pairs at 3.84 Å, half of the Co–Co pairs at 3.84 Å and all of the Co–Fe pairs at 3.89 Å", "energy_meV_per_magnetic_atom": 33}, {"order": "spins opposed in 1/4 of the Fe–Fe pairs at 3.84 Å, 1/4 of the Co–Co pairs at 3.84 Å and none of the Co–Fe pairs at 3.89 Å", "energy_meV_per_magnetic_atom": 41}, {"order": "spins opposed in all of the Fe–Fe pairs at 3.84 Å, all of the Co–Co pairs at 3.84 Å and none of the Co–Fe pairs at 3.89 Å", "energy_meV_per_magnetic_atom": 56}, {"order": "Co opposed to Fe (spins opposed in none of the Fe–Fe pairs at 3.84 Å, none of the Co–Co pairs at 3.84 Å and all of the Co–Fe pairs at 3.89 Å)", "energy_meV_per_magnetic_atom": 71}]}, "ground_state": {"method": "r²SCAN", "program": "dft", "energy_above_hull_meV_per_atom": 36}, "notes_on_the_results": {"notes": ["By their coarse meshes of k-points, the list's energies can be several meV off.", "The polarisation is averaged over about 0.1 eV, and is negative since it favours the minority spin.", "This is the lowest state found from 14 collinear starts. The list's distances and energies, per Fe or Co atom, are from rougher runs with fewer k-points, on the structure relaxed from parallel spins. With the two compared states relaxed and with the full k-points, the best other state lies 34 meV per Fe or Co atom higher. The list leaves out further states, from +47 up."]}}